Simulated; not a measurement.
{"formula": "PbV2Cl6", "space_group": "P-31m", "property": "orbital make-up of the electronic states", "method": {"name": "r²SCAN+U+rVV10 (U = 1 eV on V), with Löwdin's projections of the states", "program": "our DFT code", "known_error": "In our tests on eleven compounds of Cr to Ni, VASP's U, which acts on other orbitals than our DFT code's, gave the d states 1 to 9 points more of the valence edge, in one made the lowest empty state another band's, and moved the d states' centre up by up to 0.4 eV and the anion's p down by up to 0.6 in the five where those were compared, while another choice of orbitals often changes a share by 10 to 60% of itself."}, "notes": ["Our DFT code projects the states on free atoms' orbitals, made orthogonal by Löwdin's method, and our own script averages over energy, so counts and shares are approximate.", "A shell's centre is the mean energy of the middle 80% of its filled states, over all its element's atoms, and its marks are the means around their 10% and 90% points. Its count includes its share of the bonds, so a formally empty shell has one too.", "Energies are from the valence-band top, and states are counted down to −17 eV. A shell may have gaps between its marks, so its centre is a mean and needn't be a level. Weight in a distant band can pull a mark far out, and the centre too.", "The U lowers the filled states of the shell that it acts on and raises the empty ones, so these figures depend on its size.", "The shares of the highest filled and the lowest empty state are means over any states that are degenerate with them. Those within 0.3 eV can differ, since a flatter band nearby can outweigh that state.", "The rest of the states lies in shells that aren't named, such as most elements' outer s, or in no orbital, as between the atoms. Most metals' empty p shells aren't projected on, so their neighbours' counts and shares take in part of that weight.", "These states are calculated without spin–orbit coupling, which would split Pb 6p.", "The remaining notes are on the crystal's structure and ground state.", "In our tests on five chlorides and bromides, the gap in r²SCAN with a U was up to 1.5 eV too narrow.", "With spin–orbit coupling a gap in r²SCAN+U+rVV10 is usually too narrow, so it needn't be nearer the real one than the gap without.", "r²SCAN+U+rVV10 can choose the wrong magnetic order, or give one to a crystal that really has none."], "structure": {"cell": {"a": 6.419, "c": 6.209}, "sites": [["Pb", "1a", 0, 0, 0], ["V", "2d", "1/3", "2/3", 0.5], ["Cl", "6k", 0.365, 0, 0.2714]], "relaxed_in": "r²SCAN+U+rVV10 (U = 1 eV on V)", "starting_structure": "a calculated one from the Alexandria database"}, "values": {"filled_shells": {"Pb 6s": {"electrons_per_atom": 2.0, "centre_eV": -7.52, "lower_mark_eV": -9.1, "upper_mark_eV": -2.3}, "Pb 6p": {"electrons_per_atom": 1.2, "centre_eV": null, "lower_mark_eV": null, "upper_mark_eV": -2.6}, "V 3d": {"electrons_per_atom": 3.6, "centre_eV": -0.97, "lower_mark_eV": -4.4, "upper_mark_eV": -0.1}, "Cl 3p": {"electrons_per_atom": 5.5, "centre_eV": -3.76, "lower_mark_eV": -5.1, "upper_mark_eV": -2.5}}, "shares_within_0.3_eV_of_the_valence_band_top_percent": {"V 3d": 86, "Cl 3p": 11, "Pb 6p": 1, "the rest": 1}, "shares_within_0.3_eV_of_the_conduction_band_bottom_percent": {"Pb 6p": 45, "V 3d": 39, "Cl 3p": 5, "the rest": 11}, "shares_of_the_highest_filled_state_percent": {"V 3d": 82, "Cl 3p": 15, "Pb 6s": 2, "the rest": 1}, "shares_of_the_lowest_empty_state_percent": {"Pb 6p": 48, "V 3d": 35, "Cl 3p": 4, "the rest": 12}}, "ground_state": {"method": "r²SCAN+U+rVV10", "program": "our DFT code", "energy_above_hull_meV_per_atom": 33, "magnetic_order": "antiferromagnetic"}, "notes_on_the_results": {"notes": ["Part of Pb 6p lies far down, among the s bands, which pull its lower mark down to −16.0 eV, and can pull its centre too, which comes out at −6.29 eV, so neither is given as a value."]}, "run_times": {"this_property": ["Our DFT code, r²SCAN+U+rVV10 single point with density of states (18 atoms, 75 k-points, 500-point k-mesh for the density of states, spin-polarised): 18 s on 16 vCPUs (AMD EPYC)."]}}